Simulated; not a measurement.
{"formula": "Cs2CdGe3Se8", "space_group": "P2_12_12_1", "property": "relaxed structure and ground state", "method": {"name": "r²SCAN+D3", "program": "dft", "in_general": "The crystal is relaxed with density functional theory in a plane-wave PAW code, using r²SCAN+D3, with spin. That is r²SCAN, a meta-GGA functional, with the D3(BJ) correction for dispersion forces. DFT starts from a learned potential's guess (PET-MAD or PET-OMat) where that lies near the starting structure, and from the starting structure too where the guess goes far. A few collinear magnetic orders are tried wherever a moment survives, and the relaxation keeps the starting symmetry unless such an order lowers it. All this is at 0 K, for perfectly ordered crystals, without zero-point energy, spin–orbit coupling or a Hubbard U. D3 adds an attraction between pairs of atoms, whose strength goes by their elements and their numbers of neighbours. It is used with Becke–Johnson damping and without its three-body term. D4 has one, but its pair terms differ too, since they depend on charges and have other fitted numbers. In the binding between layers, chains or molecules, that difference outweighed the triples in about half of 38 crystals that we compared. For some elements the pairs' strength can change abruptly with the number of neighbours, which put steps of up to 75 meV per atom in the energies of their measured crystals as we scaled the cells. Such steps turned up with Cr, Mn, Fe, Co, Ni, Ge, Mo, Tc, Ru, Pd, In, Sn, W, Re, Tl and Pb, though seldom with some of them."}, "notes": ["The dispersion term of r²SCAN+D3 can change abruptly with an atom's number of neighbours. As we scaled measured crystals' cells, this put steps of up to 5 meV per atom in the energies of some with Ge. We didn't check this crystal or its elements' references for such a step. One could make its cell and energy wrong."], "structure": {"cell": {"a": 7.732, "b": 12.682, "c": 17.861}, "sites": [["Cs", "4a", 0.2299, 0.1888, 0.3474], ["Cs", "4a", 0.2447, 0.1199, 0.9489], ["Cd", "4a", 0.0176, 0.001, 0.6533], ["Ge", "4a", 0.0183, 0.5275, 0.3454], ["Ge", "4a", 0.2363, 0.553, 0.6753], ["Ge", "4a", 0.2407, 0.5619, 0.017], ["Se", "4a", 0.0037, 0.9131, 0.2632], ["Se", "4a", 0.0016, 0.4026, 0.4481], ["Se", "4a", 0.0059, 0.1272, 0.7712], ["Se", "4a", 0.0131, 0.1259, 0.5338], ["Se", "4a", 0.2169, 0.3699, 0.6406], ["Se", "4a", 0.2242, 0.135, 0.1508], ["Se", "4a", 0.2311, 0.3787, 0.0504], ["Se", "4a", 0.2409, 0.3655, 0.8417]], "relaxed_in": "r²SCAN+D3", "starting_structure": "a measured one from the Crystallography Open Database", "before_relaxation": {"space_group": "P2_12_12_1", "cell": {"a": 7.705, "b": 12.682, "c": 17.821}, "sites": [["Cs", "4a", 0.2319, 0.1877, 0.3469], ["Cs", "4a", 0.2455, 0.1227, 0.9483], ["Cd", "4a", 0.0206, 0.0009, 0.6529], ["Ge", "4a", 0.0205, 0.527, 0.3455], ["Ge", "4a", 0.2355, 0.5508, 0.6759], ["Ge", "4a", 0.2397, 0.5618, 0.0166], ["Se", "4a", 0.002, 0.9136, 0.2626], ["Se", "4a", 0.0029, 0.4026, 0.4477], ["Se", "4a", 0.0079, 0.1244, 0.7716], ["Se", "4a", 0.0149, 0.1254, 0.5337], ["Se", "4a", 0.2187, 0.3691, 0.6398], ["Se", "4a", 0.2219, 0.1349, 0.1502], ["Se", "4a", 0.2316, 0.3803, 0.0514], ["Se", "4a", 0.2381, 0.3667, 0.8421]]}}, "values": {"volume_Å3_per_atom": 31.27, "density_g_per_cm3": 4.66, "formation_energy_eV_per_atom": -0.749, "band_gap_eV": 1.9, "least_direct_gap_eV": 1.9, "magnetic_order": "none"}, "measured": ["Measured at an unlisted temperature: a = 7.705 Å, b = 12.682 Å and c = 17.821 Å (Morris et al., Chemistry of Materials, 2013; COD 4001810). The relaxed volume is 0.6% larger. In the measured cell, the relaxed fractional coordinates put every atom within 0.04 Å of its measured place."], "notes_on_the_results": {"notes": ["Relaxed Cs₂CdGe₃Se₈: space group P2_12_12_1, 56 atoms in the primitive cell, 31.27 Å³ per atom, 4.66 g/cm³", "Neighbours: Cs1 has 10 Se at 3.58 to 4.37 Å, 1 Cs at 4.32 Å and 5 Ge at 4.38 to 4.66 Å [1 more Se at 4.70 Å]. Cs2 has 9 Se at 3.62 to 3.97 Å. Cd has 4 Se (2 at 2.64, 1 at 2.65 and 1 at 2.66 Å) [CdSe₄ tetrahedron, angles 98 to 116°]. Ge1, Ge2 and Ge3 have 4 Se at 2.30 to 2.43 Å [GeSe₄ tetrahedron, angles 97 to 117°]. Se1 and Se7 have 2 Ge at 2.38 to 2.43 Å (83 to 102° apart) and 3 Cs at 3.75 to 4.19 Å. Se2 has 2 Ge at 2.38 and 2.43 Å (103° apart) and 3 Cs (1 at 3.70, 1 at 3.82 and 1 at 4.37 Å). Se3 and Se6 have 1 Ge at 2.30 to 2.32 Å, 1 Cd at 2.64 to 2.65 Å (Ge–Se–Cd 96 to 103°) and 2 Cs at 3.58 to 3.81 Å. Se4 has 1 Ge at 2.31 Å, 1 Cd at 2.66 Å (Ge–Se–Cd 97°) and 3 Cs (1 at 3.81, 1 at 3.85 and 1 at 3.94 Å). Se5 has 2 Ge at 2.39 and 2.41 Å (83° apart) and 2 Cs at 3.84 and 4.04 Å. Se8 has 1 Ge at 2.30 Å, 1 Cd at 2.64 Å (Ge–Se–Cd 103°) and 1 Cs at 3.66 Å. The shortest Ge–Ge distance is 3.19 Å and Cd–Ge 3.70 Å.", "Formation energy: −0.749 eV per atom, from bcc Cs (space group Im-3m), hcp Cd (space group P6_3/mmc), Ge (space group Fd-3m) and trigonal Se (space group P3_121).", "Magnetism: no moments survive from a start with parallel spins.", "Band gap (r²SCAN+D3): 1.90 eV, direct, at a point near k = (0, 0.33, 0). The conduction bands are as low at Γ, to within 0.01 eV. Here k is in the reciprocal axes of the conventional cell."]}, "run_times": {"this_calculation": ["The learned potential PET-MAD, first guess at the structure, which DFT may not use (56 atoms): 22 s on 4 vCPUs (AMD EPYC).", "r²SCAN+D3 single point, 2 runs (56 atoms): 82 s (45 k-points) and 2.9 min (6 k-points, spin-polarised) on 16 vCPUs.", "r²SCAN+D3 relaxation (56 atoms, 6 k-points, 6 steps): 2.8 min on 16 vCPUs (Intel Xeon).", "r²SCAN+D3 single point with band energies, 3 runs (56 atoms, 8 k-points): from 56 s (bands at 8 k-points) to 2.4 min (bands at 28 k-points) on 16 vCPUs (AMD EPYC), summing to 5.0 min.", "s-dftd3, D3 dispersion energies at several volumes (56 atoms): 1 s on 4 vCPUs (AMD EPYC).", "Together these used 3.2 vCPU-hours."]}}